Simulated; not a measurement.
{"formula": "La2S3", "space_group": "Pnma", "property": "electric field gradients and quadrupole couplings", "method": {"name": "r²SCAN+rVV10", "program": "dft", "known_error": "In our tests on 74 crystals, 83 quadrupole couplings of various elements lay typically 10% from the measured ones, and within 25% four times in five, though small ones can be far off."}, "notes": ["The gradients are for atoms at rest. Vzz is the tensor's principal value of largest size. A coupling is the size of eQVzz/h, for the isotope's tabulated quadrupole moment Q (Stone, IAEA, INDC(NDS)-0833, 2021). A site's number counts its element's sites in the structure's order.", "The remaining notes are on the crystal's structure and ground state.", "The gap in r²SCAN+rVV10 is typically 20 to 30% too narrow, by our tests."], "caution": "Some of these results are doubtful; see the notes after them.", "structure": {"cell": {"a": 7.588, "b": 4.15, "c": 15.844}, "sites": [["La", "4c", 0.145, 0.25, 0.2045], ["La", "4c", 0.2645, 0.25, 0.9558], ["S", "4c", 0.0103, 0.25, 0.3903], ["S", "4c", 0.1463, 0.25, 0.7802], ["S", "4c", 0.3714, 0.25, 0.567]], "relaxed_in": "r²SCAN+rVV10", "starting_structure": "a measured one from the Crystallography Open Database"}, "values": {"sites": {"La1": {"Vzz_1e21_V_per_m2": -7.61, "asymmetry": 0.46, "Vzz_axis": "along b", "isotope": "139La", "quadrupole_coupling_size_MHz": 37.9, "highest_NQR_line_MHz": 7.94}, "La2": {"Vzz_1e21_V_per_m2": -5.57, "asymmetry": 0.25, "Vzz_axis": "at 49° to its shortest bond (to S)", "isotope": "139La", "quadrupole_coupling_size_MHz": 27.7, "highest_NQR_line_MHz": 5.91}, "S1": {"Vzz_1e21_V_per_m2": -3.74, "asymmetry": 0.24, "isotope": "33S", "quadrupole_coupling_size_MHz": 6.27, "highest_NQR_line_MHz": 3.16}, "S2": {"Vzz_1e21_V_per_m2": 3.25, "asymmetry": 0.75, "isotope": "33S", "quadrupole_coupling_size_MHz": 5.45, "highest_NQR_line_MHz": 2.97}, "S3": {"Vzz_1e21_V_per_m2": -2.16, "asymmetry": 0.94, "isotope": "33S", "quadrupole_coupling_size_MHz": 3.62, "highest_NQR_line_MHz": 2.06}}}, "ground_state": {"method": "r²SCAN+rVV10", "program": "dft", "energy_above_hull_meV_per_atom": 0, "magnetic_order": "none"}, "notes_on_the_results": {"notes": ["Where the asymmetry is near 1, Vzz's sign and axis say little.", "The remaining notes are on the crystal's structure and ground state.", "Learned potentials relaxed some other structures of this formula and put them higher, and DFT didn't calculate them, so one may still be lower."]}, "run_times": {"this_property": ["r²SCAN+rVV10 single point with electric field gradients (20 atoms, 80 k-points): 7 s on 16 vCPUs (AMD EPYC)."]}}